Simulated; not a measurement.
{"formula": "Cu13TiSb3S16", "space_group": "P-43n", "property": "Bader charges", "method": {"name": "r²SCAN, with Bader's analysis of the density", "program": "our DFT code", "known_error": "In our tests on over 100 crystals, our DFT code's and VASP's mean charges of an element differed by 0.01 e in the median, and by about 0.3 e at most, in perchlorates, where our DFT code's match a calculation with all the electrons."}, "notes": ["Sites are numbered by element in the order of the structure's list, and are given only where an element's atoms differ by 0.05 e or more.", "A Bader charge is not an oxidation state: in a salt it's usually smaller, and in an alloy it also counts how the atoms share the space.", "Our own script averages the atoms' charges, and gives any maximum of the density on a bond between two like atoms of a non-metal or metalloid to those atoms.", "The values leave out spin–orbit coupling.", "The remaining notes are on the crystal's structure and ground state.", "r²SCAN puts Cu's and Ag's filled d levels too high, so such a compound's gap is typically 0.6 to 1.1 eV too narrow, and can close."], "caution": "The crystal's structure or ground state is in some doubt; see the notes after the results.", "structure": {"cell": {"a": 10.743}, "sites": [["Cu", "6c", 0.25, 0.5, 0], ["Cu", "8e", 0.2503, 0.2503, 0.2503], ["Cu", "12f", 0.2546, 0, 0], ["Ti", "2a", 0, 0, 0], ["Sb", "6d", 0.25, 0, 0.5], ["S", "8e", 0.1229, 0.1229, 0.1229], ["S", "24i", 0.1207, 0.1324, 0.6299]], "relaxed_in": "r²SCAN", "starting_structure": "a calculated one from the Open Quantum Materials Database"}, "values": {"mean_charges_e": {"Cu": 0.54, "Ti": 1.64, "Sb": 1.45, "S": -0.81}, "charges_of_unlike_sites_e": {"Cu1": 0.55, "Cu2": 0.57, "Cu3": 0.51, "S1": -0.93, "S2": -0.78}, "mean_basin_volumes_Å3": {"Cu": 13.6, "Ti": 9.3, "Sb": 20.1, "S": 23.3}}, "ground_state": {"method": "r²SCAN", "program": "our DFT code", "energy_above_hull_meV_per_atom": 8, "magnetic_order": "none"}, "notes_on_the_results": {"notes": ["The remaining notes are on the crystal's structure and ground state.", "The ground state's band edges weren't searched for again with spin–orbit coupling, so its gap with that may be too wide."]}, "run_times": {"this_property": ["Our DFT code, r²SCAN single point with Bader charges (66 atoms, 32 k-points): 98 s on 16 vCPUs (Intel Xeon)."]}}